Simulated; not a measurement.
{"formula": "TiCoPdAl", "space_group": "F-43m", "property": "optical response and colour of a metal", "method": {"name": "r²SCAN", "program": "dft", "known_error": "In our tests on 21 metals, its reflectance near 633 nm missed the measured one by 4 percentage points in the median, but by 19 to 28 in copper, TiN and AuAl₂, and in an earlier test by 38 in VN."}, "notes": ["The spectrum is that of independent particles, without local fields or spin–orbit coupling. The free electrons' damping isn't calculated, but taken as 0.1 eV. The transitions between bands are smeared by 0.1 eV, and their lifetimes, which would smooth peaks and dips, are left out.", "A reflectance is a flat surface's at normal incidence, and the colour is that of its mirror reflection in daylight. They and ε are means over polarisations. The film is free-standing and has that mean ε, and the sunlight is AM1.5G. The sphere is far smaller than the wavelength, and a value for a range is a mean over photon energy. The dip is the lowest clear local minimum from 390 to 750 nm, and its place is only rough.", "These are the figures of the magnetic order that is given, and can change much with that order. The plasma energy and colour can be far off if the moments are false. Its magnetic order, with its orbitals, has less symmetry than the structure, and so adds to any difference between polarisations. Domains, or warmth, would average that part out.", "The lowest plasmon is taken as the first energy at which ε₁ rises through zero with an ε₂ under 2, or under 5 if that zero is sharp. The strongest peak of energy loss can lie far higher. Over 8 eV ε₁ often grazes zero, so the plasmon can be many eV wide, and another zero could have counted. Its energy hasn't been tested against measurement.", "The remaining notes are on the crystal's structure and ground state.", "r²SCAN puts the magnetic metals Cr, Fe and Co too low in energy beside many of their compounds, so one that has been made can seem unstable, most of all where that element is among its competing phases.", "r²SCAN can give a metal moments that are too large, or that the real one lacks, and can choose the wrong order."], "caution": "The crystal's structure or ground state is in some doubt; see the notes after the results.", "values": {"unscreened_plasma_energy_of_free_electrons_eV": 2.42, "polarisation_of_plasmon_and_onset": "in the direction in which the crystal conducts best", "lowest_plasmon_eV": 15.81, "interband_onset_eV": null, "reflectance_percent": {"450 nm": 49, "550 nm": 49, "633 nm": 50, "650 nm": 49}, "permittivity_at_633_nm": {"ε1": 9.5, "ε2": 21}, "dip_in_reflectance": {"wavelength_nm": 510, "reflectance_percent": 46}, "interband_ε2": {"0.5 eV": 25, "0.75 eV": 44, "1 eV": 33, "1.25 eV": 27, "1.5 eV": 22, "2 eV": 21, "3 eV": 18, "5 eV": 9.6}, "colour_CIELAB": {"L*": 75, "a*": 2, "b*": 0, "C*": 2}, "sunlight_absorbed_by_an_opaque_piece_percent": 48, "daylight_through_a_10_nm_film_percent": 23, "width_of_hyperbolic_range_eV": null, "absorption_of_a_small_sphere_in_water_um2_per_um3": {"400 to 700 nm": 12, "700 to 1350 nm": 4.8}, "mean_interband_ε2_from_800_to_2500_nm": 31}, "structure": {"cell": {"a": 6.056}, "sites": [["Ti", "4a", 0, 0, 0], ["Co", "4c", 0.25, 0.25, 0.25], ["Pd", "4d", 0.75, 0.75, 0.75], ["Al", "4b", 0.5, 0.5, 0.5]], "relaxed_in": "r²SCAN", "starting_structure": "a calculated one from the Open Quantum Materials Database"}, "ground_state": {"method": "r²SCAN", "program": "dft", "energy_above_hull_meV_per_atom": 32, "magnetic_order": "antiferromagnetic"}, "notes_on_the_results": {"notes": ["The free electrons' plasma energy is 2.42 eV (2.7 nearly perpendicular to the bc plane, 2.7 at 7° from b and 1.7 along c). The plasmon is given for light polarised in the direction in which the crystal conducts best. That polarisation's ε₁ first rises through zero at 0.39 eV, but with an ε₂ of 30 that is too damped to count as a plasmon. The lowest zero that is sharp, or has little loss, is the plasmon at 15.81 eV.", "Up to 8 eV, the mean ε₂ of the transitions between bands has a local peak of 46 at 0.8 eV. For light polarised in the direction in which the crystal conducts best, the ε₂ of the transitions between bands is already over 1 at 0.3 eV, the lowest energy that is looked at, so no onset is given. A clear window, in which it stays under 1 just above the plasmon, is looked for only where the plasmon lies under 5 eV.", "At 633 nm, depending on the polarisation, the reflectance runs from 47 to 51%, a contrast of 4 points.", "The absorption of a small sphere of it in water has no strong, clear peak between 0.5 and 5 eV, but rises to 47 μm² per μm³ by 5 eV. The sphere's plasmon needs ε₁ near −3.5 and a small ε₂.", "From 1.36 eV to 1.72 eV, ε₁ is negative for one polarisation and positive for another, and that is the widest of several such stretches. But to count as hyperbolic it has to be larger in size than ε₂ in both, and no such range is 0.05 eV wide. Within that stretch it comes nearest at 1.52 eV, where ε is −10 + 26i along c and 12 + 20i along b.", "The order of its spins splits polarisations that the structure makes alike, so its contrast between polarisations and any hyperbolic range may owe something to that order, and aren't given as values.", "The remaining notes are on the crystal's structure and ground state.", "In its magnetic order, a distortion strains the crystal by up to 1.7%, which is averaged out in the structure that is given."]}, "run_times": {"this_property": ["r²SCAN single point with independent-particle optics (16 atoms, 1,024 k-points, 232 bands, k·p interpolation between the k-points, spin-polarised): 4.0 min on 16 vCPUs (AMD EPYC)."]}}